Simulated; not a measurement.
{"formula": "BaPd2Al9", "space_group": "P6/mmm", "property": "plasma frequency and Fermi velocity", "method": {"name": "r²SCAN", "program": "The DFT code and BoltzTraP2 26.3.1", "known_error": "In our tests on 28 metals, its plasma frequencies missed the measured ones by 13% in the median and were mostly too high, most of all in the magnets Fe and FeSn, at 1.7 and 2.6 times the measured."}, "notes": ["BoltzTraP2 interpolated the bands from 510 irreducible k-points. The sums over the Fermi surface are at 300 K, without spin–orbit coupling. The plasma frequency is Drude's, unscreened. All electrons are taken to have one mean free path λ, which isn't calculated. Correlations that make electrons heavier are left out."], "values": {"plasma_frequency_eV": 3.84, "rms_fermi_velocity_1e5_m_per_s": 5.88, "resistivity_times_mean_free_path_1e-16_ohm_m2": 21.2, "lowest_plasma_frequency_eV": 3.66, "highest_plasma_frequency_eV": 4.18, "resistivity_times_mean_free_path_along_best_axis_1e-16_ohm_m2": 18.7, "resistivity_times_mean_free_path_along_worst_axis_1e-16_ohm_m2": 22.7}, "structure": {"cell": {"a": 8.137, "c": 4.071}, "sites": [["Ba", "1a", 0, 0, 0], ["Pd", "2c", "1/3", "2/3", 0], ["Al", "3f", 0.5, 0, 0], ["Al", "6m", 0.2098, 0.4196, 0.5]], "relaxed_in": "r²SCAN", "starting_structure": "a calculated one from the Alexandria database"}, "ground_state": {"method": "r²SCAN", "program": "dft", "energy_above_hull_meV_per_atom": 52, "magnetic_order": "none"}, "notes_on_the_results": {"notes": ["The plasma frequency is 3.66 eV in the ab plane and 4.18 along c, with a root mean square of 3.84. On their own k-mesh, these sums have 0.32 states per eV and atom at the Fermi level.", "The resistivity times λ is 22.7 × 10⁻¹⁶ Ω m² in the ab plane and 18.7 along c, with a harmonic mean of 21.2."]}, "run_times": {"this_property": ["r²SCAN single point with band energies (12 atoms, 250 k-points, bands at 49 k-points): 17 s on 4 vCPUs (AMD EPYC).", "r²SCAN single point with band energies, 6 runs (12 atoms, 250 k-points): from 8 s (bands at 90 k-points) to 13 s (bands at 320 k-points) on 16 vCPUs (AMD EPYC), summing to 66 s.", "BoltzTraP2, band interpolation and Boltzmann transport, 4 runs (12 atoms, 8 bands): from 7 s (49 irreducible k-points) to 8 s (510 irreducible k-points) on 4 vCPUs (Intel Xeon), summing to 29 s.", "Together these used 21 vCPU-minutes."]}}